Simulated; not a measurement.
{"formula": "LiBiMnCl6", "space_group": "P-31c", "property": "relaxed structure and formation energy", "method": {"name": "r²SCAN+U+rVV10 (U = 1.7 eV on Mn)", "program": "dft", "known_error": "On oxides and halides with a U in our tests, it missed measured formation enthalpies by 0.03 eV per atom and volumes by 2% on average. Its competing phases and elements may have used any of our builds. Put on one zero, their energies agreed within 0.13 meV per atom in nine of ten, but about one magnetic run in fifty ended in another state."}, "notes": ["A learned potential took the relaxation's first steps, and DFT finished it. No distortion of lower symmetry was looked for, except any that an order of spins or orbitals brings, so the crystal may be unstable against one.", "The values with spin–orbit coupling rest on a further run, with no atom moved and the spins started along c. All the others leave it out. In our tests on four compounds of Pb, formation energies lay 0.12 eV per atom below measured enthalpies on average without the coupling, and 0.03 below with it.", "The hull is built from a list of measured and predicted phases of these elements, in the same method. Most of those were relaxed by a learned potential and then loosely by DFT, which in a few left the potential's cell as it was.", "The energies of the metals with a U, and of O₂, F₂ and Cl₂, each have a shift that is fitted to measured formation enthalpies.", "The formation energy is relative to bcc Li, rhombohedral Bi, Mn's fitted energy and Cl₂'s fitted energy.", "Our list of phases has no other structure of this formula, so none was compared.", "In our tests on five chlorides and bromides, the gap in r²SCAN with a U was up to 1.5 eV too narrow.", "With spin–orbit coupling a gap in r²SCAN+U+rVV10 is usually too narrow, so it needn't be nearer the real one than the gap without.", "r²SCAN+U+rVV10 can choose the wrong magnetic order, or give one to a crystal that really has none."], "values": {"formation_energy_eV_per_atom": -1.494, "energy_above_hull_meV_per_atom": 20, "band_gap_eV": 3.95, "gap_is_direct": false, "least_direct_gap_eV": 3.98, "density_g_per_cm3": 3.72, "volume_Å3_per_atom": 24.01, "magnetic_order": "antiferromagnetic", "kind_of_order_is_decided_in_this_method": true, "net_moment_μB_per_formula_unit": 0.0, "formation_energy_with_spin_orbit_eV_per_atom": -1.444, "band_gap_with_spin_orbit_eV": 3.01, "dimensions_of_bonding": 3, "is_polar": false, "nearest_neighbours_Å": {"Mn–Cl": 2.54, "Li–Cl": 2.63, "Bi–Cl": 2.72}, "neighbours": {"Li": "6 Cl at 2.63 Å [LiCl₆ octahedron, angles 87 to 93°]", "Bi": "6 Cl at 2.72 Å [BiCl₆ octahedron, angles 84 to 94°]", "Mn": "6 Cl at 2.54 Å [MnCl₆ octahedron]", "Cl": "1 Mn at 2.54 Å, 1 Li at 2.63 Å and 1 Bi at 2.72 Å"}, "shortest_distances_of_other_pairs_Å": {"Bi–Mn": 3.79}, "lowest_mixture_of_other_formulas": [{"formula": "BiCl3", "space_group": "Cmc2_1", "share_of_atoms": 0.444, "formation_energy_eV_per_atom": -1.146, "structure_is_from": "our own calculations"}, {"formula": "Li2MnCl4", "space_group": "Imma", "share_of_atoms": 0.389, "formation_energy_eV_per_atom": -1.883, "structure_is_from": "the Materials Project"}, {"formula": "MnCl2", "space_group": "R-3m", "share_of_atoms": 0.167, "formation_energy_eV_per_atom": -1.635, "structure_is_from": "the Materials Project"}], "energy_above_that_mixture_meV_per_atom": 20}, "structure": {"cell": {"a": 6.568, "c": 11.566}, "sites": [["Li", "2b", 0, 0, 0], ["Bi", "2c", "1/3", "2/3", 0.25], ["Mn", "2d", "2/3", "1/3", 0.25], ["Cl", "12i", 0.0212, 0.3463, 0.6232]], "relaxed_in": "r²SCAN+U+rVV10 (U = 1.7 eV on Mn)", "before_relaxation": {"source": "a calculated one from the Alexandria database", "space_group": "P-31c", "cell": {"a": 6.661, "c": 11.906}, "sites": [["Li", "2b", 0, 0, 0], ["Bi", "2c", "1/3", "2/3", 0.25], ["Mn", "2d", "2/3", "1/3", 0.25], ["Cl", "12i", 0.0221, 0.3511, 0.6266]]}}, "notes_on_the_results": {"notes": ["The lowest orders that were compared lie within 1 meV per magnetic atom of each other, so in this method the crystal would order only below about 10 K, if at all, unless other pairs of spins couple more strongly.", "Through its 6 Cl, Li shares corners with 6 Bi and 6 Mn. Through its 6 Cl, Bi shares edges with 3 Mn, and corners with 6 Li. Through its 6 Cl, Mn shares edges with 3 Bi, and corners with 6 Li.", "Occupations of the d shells' natural orbitals, out of 1 for each spin, with U = 1.7 eV on Mn: Mn, majority 1.00 × 3, 0.99 × 2 and minority 0.09 × 2, 0.02 × 3.", "The band gap is indirect, from M to A. The least direct gap lies at Γ."]}, "run_times": {"relaxation_and_ground_state": ["The learned potential PET-OMat, first guess at the structure, which DFT may not use (18 atoms): 10 s on 4 vCPUs (Intel Xeon).", "r²SCAN+U+rVV10 single point, 4 runs (18 atoms, spin-polarised): from 22 s (32 k-points) to 37 s (18 k-points, light settings) on 4 vCPUs (Intel Xeon), summing to 2.1 min.", "r²SCAN+U+rVV10 single point, 6 runs (spin-polarised): from 14 s (36 atoms, 9 k-points, light settings) to 24 s (18 atoms, 144 k-points) on 16 vCPUs (Intel Xeon), summing to 1.9 min.", "r²SCAN+U+rVV10 relaxation (18 atoms, 32 k-points, spin-polarised, 6 steps): 15 s on 16 vCPUs (Intel Xeon).", "r²SCAN+U+rVV10 single point with band energies, 4 runs (18 atoms, spin-polarised): from 12 s (18 k-points, bands at 8 k-points) to 50 s (144 k-points, bands at 38 k-points) on 16 vCPUs (Intel Xeon), summing to 2.0 min.", "r²SCAN+U+rVV10+SOC single point with band energies, 2 runs (18 atoms, 18 k-points): 27 s (bands at 8 k-points) and 37 s (with a search for the band edges over many further k-points) on 16 vCPUs (Intel Xeon).", "Together these used 93 vCPU-minutes."]}}